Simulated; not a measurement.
{"formula": "LaCoGaN", "space_group": "P4/nmm", "property": "relaxed structure and formation energy", "method": {"name": "r²SCAN", "program": "dft", "known_error": "On magnetic metals in our tests, it missed measured formation enthalpies by 0.08 eV per atom and volumes by 2% on average. Its competing phases and elements may have used any of our builds. Put on one zero, their energies agreed within 0.13 meV per atom in nine of ten, but about one magnetic run in fifty ended in another state."}, "notes": ["A learned potential took the relaxation's first steps, and DFT finished it. No distortion of lower symmetry was looked for, except any that an order of spins or orbitals brings, so the crystal may be unstable against one.", "The hull is built from a list of measured and predicted phases of these elements, in the same method. Most of those were relaxed by a learned potential and then loosely by DFT, which in a few left the potential's cell as it was.", "In our tests the cohesive energies of 22 transition metals missed by 0.4 eV per atom on average, and a compound carries its elements' errors in proportion.", "The states at the Fermi level are averaged over about 0.1 eV.", "Our list of phases has no other structure of this formula, so none was compared.", "r²SCAN puts the magnetic metals Cr, Fe and Co too low in energy beside many of their compounds, so this crystal's energy above the hull may be too high."], "caution": "Some of these results are doubtful; see the notes after them.", "structure": {"origin_choice": 2, "cell": {"a": 3.908, "c": 8.47}, "sites": [["La", "2c", 0.25, 0.25, 0.3438], ["Co", "2c", 0.25, 0.25, 0.836], ["Ga", "2a", 0.75, 0.25, 0], ["N", "2c", 0.25, 0.25, 0.6288]], "relaxed_in": "r²SCAN", "before_relaxation": {"source": "a calculated one from the Alexandria database", "space_group": "P4/nmm", "origin_choice": 2, "cell": {"a": 3.926, "c": 8.534}, "sites": [["La", "2c", 0.25, 0.25, 0.3449], ["Co", "2c", 0.25, 0.25, 0.8335], ["Ga", "2a", 0.75, 0.25, 0], ["N", "2c", 0.25, 0.25, 0.6257]]}}, "values": {"formation_energy_eV_per_atom": -0.816, "energy_above_hull_meV_per_atom": 69, "cohesive_energy_eV_per_atom": 4.89, "band_gap_eV": 0.0, "states_at_fermi_level_per_eV_per_atom": 0.38, "unenhanced_sommerfeld_coefficient_mJ_per_K2_per_mol_of_atoms": 0.89, "density_g_per_cm3": 7.23, "volume_Å3_per_atom": 16.17, "magnetic_order": "antiferromagnetic", "kind_of_order_is_decided_in_this_method": false, "net_moment_μB_per_formula_unit": 0.0, "dimensions_of_bonding": 3, "is_polar": false, "nearest_neighbours_Å": {"Co–N": 1.75, "Co–Ga": 2.4, "La–N": 2.41}, "neighbours": {"La": "5 N (1 at 2.41 and 4 at 2.77 Å), 4 Co at 3.16 Å, 4 Ga at 3.51 Å and 8 La (4 at 3.83 and 4 at 3.91 Å)", "Co": "1 N at 1.75 Å, 4 Ga at 2.40 Å and 4 La at 3.16 Å", "Ga": "4 Co at 2.40 Å and 4 Ga at 2.76 Å", "N": "1 Co at 1.75 Å and 5 La (1 at 2.41 and 4 at 2.77 Å) [NCoLa₅ octahedron, uneven bonds, angles 85 to 95°]"}, "shortest_distances_of_other_pairs_Å": {"Co–Co": 3.91}, "lowest_mixture_of_other_formulas": [{"formula": "LaGaN", "space_group": "R-3m", "share_of_atoms": 0.75, "formation_energy_eV_per_atom": -1.18, "structure_is_by_analogy": true}, {"formula": "Co", "share_of_atoms": 0.25}], "energy_above_that_mixture_meV_per_atom": 69}, "notes_on_the_results": {"notes": ["Through its 5 N, La shares edges with 8 La, and corners with 4 La (La–N–La 170°). That count leaves out Co and Ga.", "The formation energy is relative to double hcp La, ferromagnetic fcc Co (lower in r²SCAN than its usual form), α-Ga and N₂ molecules.", "The magnetic order is undecided, since the lowest states are too close to rank with confidence. Only some starts reach its moments, and DFT often gives such a metal moments that the real one lacks, so this one's may not be real."]}, "run_times": {"relaxation_and_ground_state": ["The learned potential PET-OMat, first guess at the structure, which DFT may not use (8 atoms): 9 s on 4 vCPUs (AMD EPYC).", "r²SCAN single point, 10 runs (8 atoms): from 9 s (392 k-points, light settings) to 45 s (648 k-points, spin-polarised) on 4 vCPUs (AMD EPYC), summing to 2.9 min.", "r²SCAN single point, 4 runs (16 atoms, spin-polarised, light settings): from 13 s (192 k-points) to 15 s (196 k-points) on 16 vCPUs, summing to 55 s.", "r²SCAN relaxation, 2 runs (8 atoms, 294 k-points): 13 s (2 steps) and 21 s (6 steps) on 4 vCPUs (AMD EPYC).", "r²SCAN relaxation (8 atoms, 648 k-points, 5 steps): 12 s on 16 vCPUs (AMD EPYC).", "r²SCAN single point with band energies (8 atoms, 648 k-points, bands at 164 k-points, spin-polarised): 22 s on 16 vCPUs (AMD EPYC).", "Together these used 38 vCPU-minutes."]}}